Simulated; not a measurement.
{"conductor": "Cu (fcc)", "space_group": "Fm-3m (225)", "shape": "a free-standing (100) film", "atoms_in_the_bare_cut's_repeat": "Cu6", "cover_on_the_upper_face": "H", "nominal_thickness_nm_at_r²SCAN's_lattice": 1.07, "series": ["The (100) films of Cu (fcc), with H on the upper face", "Covers on the 1.07 nm (100) film of Cu (fcc)"], "about": "The ballistic conductance counts the channels that are open along the current, with the atoms at rest. It's the most that this perfect periodic structure could pass, with ideal contacts, and isn't a resistivity: a real line conducts far less once it's longer than a mean free path, and roughness can scatter its surface's states most.", "method": "Plane-wave PAW DFT in VASP, in r²SCAN, PBEsol and RPBE, at 450 eV, with the datasets H and Cu, about 13 Å of vacuum and no dipole correction. The structure is r²SCAN's, and in PBEsol and RPBE it's scaled evenly to that method's own bulk volume, without being relaxed again. The self-consistent run, which gives the work function, has a Gaussian smearing of 0.06 eV, and k-points that span 96 Å or more. In its fixed potential we took the bands and their slopes at 707 k-points in r²SCAN, on a mesh that is 3 times as fine near the Fermi level. Our own script then continued each level linearly across its cell of that mesh, found the chemical potential at 300 K, and averaged the number of open channels over the electrons' energies. The bulk's values are calculated likewise, along the same direction. The nominal thickness is that of a layer that holds the conductor's atoms at the bulk's mean volume for an atom. The adsorption energy is over the bare film and half of a molecule of H2, at 0 K and with no zero-point energy, so a negative one binds. 1 fΩ m² is 10⁻¹⁵ Ω m², and one quantum is 77.5 µS.", "structure_found_by": "It's a flat cut through the crystal. It keeps r²SCAN's bulk lattice along its plane, in the shortest repeat. PBEsol relaxed all its atoms, both as cut and from a shaken start with no symmetry. The shaken one ended no lower, to within 4 meV, so r²SCAN then relaxed the other. Longer repeats and other packings weren't searched, so it needn't be the lowest form, and a real film might reconstruct or break up. One H atom in each 2 of those repeats was then set on the upper face at 6 places in turn, and the whole film was shaken and relaxed in PBEsol. Those ended up to 0.00 eV apart, and r²SCAN relaxed the lowest, in any symmetry that it nearly had and that cost it no energy. Other coverages, other orders and starts beneath the face weren't tried. The cover has one atom in every 2 repeats of the bare film, or 7.8 per nm². It's perfectly ordered, so it changes the bands but scatters nothing. Its atoms lie 3.6 Å apart, in rows that are 3.6 Å apart and run at 45° to [011] and 0° to [001]. r²SCAN's relaxation has 0.1 eV of smearing, and k-points that span 40 Å or more. With those it also tried a start with parallel moments and one with mixed signs. No moment of 0.1 μB stayed that lowers the cell by 3 meV, so the final runs start with no spin.", "tests": "Our sums gave free electrons' exact conductance within 1% in one, two and three dimensions, but they can miscount at a node or a small gap, usually upwards, unless the mesh there is very fine. Several metals' bulk conductances are within about 1% of those that a second code, our DFT code, gave by another method, and CoSi's and CuAl2's within 3%. A finer mesh moved most tested bulks' by at most about 1%. In seven films, of Cu, Ru, Mo, NiAl, MoP, CoSi and NbAs, a cutoff of 600 eV, 5 Å more vacuum, denser k-points or a finer mesh for the bands moved r²SCAN's conductance by at most 1.1%, its excess energy by 0.4% and its work function by 0.03 eV (0.7%). ", "lab_check": "The conductance hasn't been checked against measurements. The work functions missed our check, on 24 clean faces of ten elements, in films of 1.5 nm or more, against Derry, Kern and Worth's recommended values (as arXiv:1902.07811 quotes them). On average r²SCAN's were 0.28 eV (5.9%) off, PBEsol's 0.20 eV (4.2%) and RPBE's 0.41 eV (8.7%), mostly too low, where our mark was 5%. Their changes between faces were 38 to 43% off, against a mark of 35%, though about 89% had the right sign.", "results": {"r²SCAN": {"ballistic_conductance_along": {"[011]": {"in_quanta_of_2e2_over_h_per_nm_of_width": 9.84, "per_area_of_the_cross_section_per_fOhm_m2": 0.711, "the_bulk's_per_fOhm_m2": 1.17, "over_the_bulk's": 0.605, "over_the_bare_film's": 0.618, "quanta_with_the_chemical_potential_shifted_by_eV": {"-0.2": 9.01, "-0.1": 9.8, "+0.1": 11.2, "+0.2": 11.3}, "conductivity_over_the_bulk's_if_all_states_had_one_lifetime": 0.45}, "[001]": {"in_quanta_of_2e2_over_h_per_nm_of_width": 9.42, "per_area_of_the_cross_section_per_fOhm_m2": 0.68, "the_bulk's_per_fOhm_m2": 1.11, "over_the_bulk's": 0.614, "over_the_bare_film's": 0.663, "quanta_with_the_chemical_potential_shifted_by_eV": {"-0.2": 8.26, "-0.1": 9.16, "+0.1": 10.6, "+0.2": 10.8}, "conductivity_over_the_bulk's_if_all_states_had_one_lifetime": 0.45}}, "density_of_states_at_the_chemical_potential_per_eV_and_atom_of_the_conductor": 0.275, "the_bulk's_density_of_states": 0.282, "mean_of_the_two_faces'_work_functions_eV": 4.54, "adsorption_energy_eV_per_atom": -0.19}, "PBEsol": {"lengths_scaled_by": 0.9966, "ballistic_conductance_along": {"[011]": {"in_quanta_of_2e2_over_h_per_nm_of_width": 10.2, "per_area_of_the_cross_section_per_fOhm_m2": 0.742, "the_bulk's_per_fOhm_m2": 1.18, "over_the_bulk's": 0.627, "over_the_bare_film's": 0.645, "quanta_with_the_chemical_potential_shifted_by_eV": {"-0.2": 9.47, "-0.1": 10.1, "+0.1": 11.4, "+0.2": 11.5}, "conductivity_over_the_bulk's_if_all_states_had_one_lifetime": 0.465}, "[001]": {"in_quanta_of_2e2_over_h_per_nm_of_width": 9.77, "per_area_of_the_cross_section_per_fOhm_m2": 0.708, "the_bulk's_per_fOhm_m2": 1.12, "over_the_bulk's": 0.633, "over_the_bare_film's": 0.689, "quanta_with_the_chemical_potential_shifted_by_eV": {"-0.2": 8.65, "-0.1": 9.31, "+0.1": 10.8, "+0.2": 11.0}, "conductivity_over_the_bulk's_if_all_states_had_one_lifetime": 0.465}}, "density_of_states_at_the_chemical_potential_per_eV_and_atom_of_the_conductor": 0.296, "the_bulk's_density_of_states": 0.295, "mean_of_the_two_faces'_work_functions_eV": 4.65, "adsorption_energy_eV_per_atom": -0.32}, "RPBE": {"lengths_scaled_by": 1.0272, "ballistic_conductance_along": {"[011]": {"in_quanta_of_2e2_over_h_per_nm_of_width": 9.63, "per_area_of_the_cross_section_per_fOhm_m2": 0.677, "the_bulk's_per_fOhm_m2": 1.12, "over_the_bulk's": 0.606, "over_the_bare_film's": 0.613, "quanta_with_the_chemical_potential_shifted_by_eV": {"-0.2": 8.79, "-0.1": 9.04, "+0.1": 10.7, "+0.2": 11.4}, "conductivity_over_the_bulk's_if_all_states_had_one_lifetime": 0.437}, "[001]": {"in_quanta_of_2e2_over_h_per_nm_of_width": 9.22, "per_area_of_the_cross_section_per_fOhm_m2": 0.648, "the_bulk's_per_fOhm_m2": 1.05, "over_the_bulk's": 0.617, "over_the_bare_film's": 0.653, "quanta_with_the_chemical_potential_shifted_by_eV": {"-0.2": 8.26, "-0.1": 8.55, "+0.1": 10.1, "+0.2": 10.8}, "conductivity_over_the_bulk's_if_all_states_had_one_lifetime": 0.437}}, "density_of_states_at_the_chemical_potential_per_eV_and_atom_of_the_conductor": 0.308, "the_bulk's_density_of_states": 0.309, "mean_of_the_two_faces'_work_functions_eV": 4.34, "adsorption_energy_eV_per_atom": 0.07}}, "agreement_on_the_conductance_per_area": {"[011]": {"range_across_methods_as_percent_of_their_mean": 9, "it_is": "below the bulk's in every method"}, "[001]": {"range_across_methods_as_percent_of_their_mean": 9, "it_is": "below the bulk's in every method"}}, "inside_the_film": {"about": "In r²SCAN. The shares of the conductance along [011] weigh each state by its projections on the atoms' spheres, which favour d orbitals.", "layers": 6, "spacings_of_the_top_layers_in_the_bulk_and_here_A": [[1.788, 1.813], [1.788, 1.789], [1.788, 1.794]], "the_cover": {"atoms_per_nm2": 7.8, "height_over_the_conductor's_highest_atom_A": 0.56, "bonds_within_1.25_times_its_shortest_A": {"Cu": [1.87, 1.87, 1.87, 1.87]}, "percent_of_the_conductance": 0.8}, "percent_of_the_conductance_by_layer_from_the_top": [["Cu2", 14.8], ["Cu2", 17.0], ["Cu2", 18.6], ["Cu2", 16.9], ["Cu2", 16.5], ["Cu2", 15.3]]}, "structure_in_r²SCAN": {"repeat_A": [[2.5284, 2.5284, 0.0], [-2.5284, 2.5284, 0.0]], "currents'_directions": {"[011]": [1.0, 0.0, 0.0], "[001]": [0.707, 0.707, 0.0]}, "atoms_A": [["Cu", 1.229, 1.265, 7.489], ["Cu", -0.036, 0.001, 9.227], ["Cu", 1.229, 1.265, 11.037], ["Cu", -0.036, 0.001, 12.826], ["Cu", 1.229, 1.265, 14.62], ["Cu", -0.036, 0.001, 16.428], ["Cu", 1.229, 3.793, 7.486], ["Cu", -0.036, 2.529, 9.227], ["Cu", 1.229, 3.793, 11.027], ["Cu", -0.036, 2.529, 12.826], ["Cu", 1.229, 3.793, 14.609], ["Cu", -0.036, 2.529, 16.428], ["H", 1.229, 1.265, 16.984]]}, "run_times": ["r²SCAN relaxation of a bulk crystal, in VASP (1 atoms): 18 s on 16 vCPUs (AMD EPYC).", "r²SCAN bands of a bulk crystal, in VASP (1 atoms): 175 s on 16 vCPUs (AMD EPYC).", "PBEsol relaxation of a bulk crystal, in VASP, 2 runs (1 atoms): 5 to 10 s each on 16 vCPUs (AMD EPYC).", "PBEsol bands of a bulk crystal, in VASP (1 atoms): 83 s on 16 vCPUs (AMD EPYC).", "RPBE relaxation of a bulk crystal, in VASP, 2 runs (1 atoms): 6 to 14 s each on 16 vCPUs (AMD EPYC).", "RPBE bands of a bulk crystal, in VASP (1 atoms): 78 s on 16 vCPUs (AMD EPYC).", "PBEsol relaxation of a film, in VASP, 9 runs (6 to 13 atoms): 52 to 2,808 s each on 16 vCPUs (AMD EPYC, Intel Xeon).", "r²SCAN relaxation of a film, in VASP, 2 runs (6 to 13 atoms): 300 to 650 s each on 16 vCPUs (AMD EPYC, Intel Xeon).", "r²SCAN single point of a film, in VASP, 5 runs (6 to 13 atoms): 128 to 642 s each on 16 vCPUs (AMD EPYC, Intel Xeon).", "r²SCAN bands of a film, in VASP, 2 runs (6 to 13 atoms): 1,929 to 5,112 s each on 16 vCPUs (AMD EPYC).", "r²SCAN single point of a bulk crystal, in VASP (1 atoms): 98 s on 16 vCPUs (AMD EPYC).", "PBEsol bands of a film, in VASP, 2 runs (6 to 13 atoms): 847 to 2,792 s each on 16 vCPUs (AMD EPYC).", "PBEsol single point of a bulk crystal, in VASP (1 atoms): 50 s on 16 vCPUs (AMD EPYC).", "RPBE bands of a film, in VASP, 2 runs (6 to 13 atoms): 1,170 to 2,193 s each on 16 vCPUs (AMD EPYC).", "RPBE single point of a bulk crystal, in VASP (1 atoms): 128 s on 16 vCPUs (AMD EPYC).", "PBEsol relaxation of a film, in VASP, which ended unfinished (13 atoms): 2,799 s on 16 vCPUs (AMD EPYC).", "r²SCAN relaxation of a molecule, in VASP, 2 runs (2 atoms): 26 to 31 s each on 16 vCPUs (AMD EPYC).", "r²SCAN single point of a molecule, in VASP (2 atoms): 12 s on 16 vCPUs (AMD EPYC).", "PBEsol single point of a film, in VASP (6 atoms): 151 s on 16 vCPUs (AMD EPYC).", "PBEsol relaxation of a molecule, in VASP, 2 runs (2 atoms): 6 to 11 s each on 16 vCPUs (AMD EPYC, Intel Xeon).", "PBEsol single point of a molecule, in VASP (2 atoms): 7 s on 16 vCPUs (AMD EPYC).", "RPBE single point of a film, in VASP (6 atoms): 118 s on 16 vCPUs (AMD EPYC).", "RPBE relaxation of a molecule, in VASP, 2 runs (2 atoms): 6 to 25 s each on 16 vCPUs (AMD EPYC).", "RPBE single point of a molecule, in VASP (2 atoms): 8 s on 16 vCPUs (AMD EPYC)."]}